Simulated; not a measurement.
{"material": "amorphous SiO₂/largely crystalline HfO₂ with an oxide layer of 75% Gd and 25% Mg", "family": "dipole layers between amorphous silica and largely crystalline hafnia", "design": {"dopant": "Gd", "codopant": "Mg", "share": 25}, "added_cations_1e14_per_cm2": {"Gd": 5.44, "Mg": 1.81}, "method": "Learned potentials made this structure. NEP89 quenched the two films, and PET-MAD relaxed them, and then, with every mass set to 25 u, melted the middle of the stack at 5000 K, held it at 3200 K for 4.5 ps, cooled it to 1400 K in 9 ps and then to 100 K, and relaxed it. r²SCAN in VASP at 420 eV (PAW, Γ point, dipole correction) then relaxed it for up to 12 steps, towards 0.12 eV/Å. Atoms tagged 0 stayed where the potentials put them, and those tagged 2 moved as one body. A threshold shift is the vacuum step of a blank, which is the same stack with a layer of HfO₂, less this stack's. The learned potential is poor for open 4f shells, so it melted Y in place of Gd, and only the DFT relaxation tells the two apart. There Gd is trivalent, with its 4f electrons held in the core, so their levels are left out of the gap. Our DFT code has no PAW file of Eu, Gd or Yb with 4f in the core, so VASP calculated these cells. The undoped ones are our DFT code's.", "check_against_measurements": "This method missed its check: for six elements, differences between mean shifts were 0.32 V off, where 0.25 was allowed and predicting no change gives 0.44. That supports a large change's direction, and not its size. The other quantities are unchecked. Measured with Gd alone, in other stacks: about −0.35 V from a cap of unknown dose, though +0.11 V without the gate's silicon overlayer (Caraveo-Frescas et al., Applied Physics Letters, 2012).", "limits": "There is no silicon channel, gate metal or fixed charge, and the layer was put at the interface by hand. The potentials have no explicit long-range electrostatics. PET-MAD's energies favour large dipoles more than r²SCAN's do, so it probably exaggerates differences between layers. The slab's free faces can set its gap. The melt's height is fixed by an assumed volume for each oxide, which the added thickness mostly repeats.", "note": "This is one small glass. Its step scatters from glass to glass by 0.6 to 1.2 V, depending on the layer, so only the mean of many is a prediction. A state's shares are of its weight inside VASP's PAW spheres, and another division would give other shares.", "zero_of_the_shifts": "The blank only adds HfO₂ to HfO₂, which should shift nothing, yet its vacuum step lies 0.26 ± 0.05 V from that of the stack with no layer, for an unknown cause. So the zero of these shifts is unsure by about that much, and those from the blank were mostly more negative than the measured ones.", "threshold_shift_of_all_cells_V": {"mean": -0.456, "standard_error": 0.075, "cells": 126, "mean_from_the_stack_with_no_layer": -0.186}, "r2SCAN": {"vacuum_step_hafnia_less_silica_eV": -1.128, "slab_gap_eV": 3.826, "highest_filled_state_shares": {"O": 0.95, "Si": 0.01, "Hf": 0.0, "Gd": 0.04, "Mg": 0.0}, "lowest_empty_state_shares": {"O": 0.19, "Si": 0.01, "Hf": 0.74, "Gd": 0.06, "Mg": 0.0}, "threshold_shift_V": -0.512, "largest_force_left_eV_per_angstrom": 0.587, "dopants": {"Gd": {"effective_coordination_number": 5.17, "oxygen_bond_angstrom": 2.284, "share_of_its_oxygens_on_Si": 0.48, "share_of_its_oxygens_on_Hf": 0.56}, "Mg": {"effective_coordination_number": 3.88, "oxygen_bond_angstrom": 1.94, "share_of_its_oxygens_on_Si": 0.12, "share_of_its_oxygens_on_Hf": 0.75}}, "Si_O_Si_bridges": 41, "oxygens_on_one_Si": 13, "O_O_bonds": 0}, "HSE06_on_that_structure": {"slab_gap_eV": 5.035}, "structure_from_the_learned_potentials": {"cell_angstrom": [10.5, 10.5, 29.0], "elements": "O O Si O Si O Si O O O O Si O Si O O Si O O O O O O Si O O O O Si O O O Si Si Si O O Si O O Si O Si O O Si Si O O Si O Si Si O Si Si O O O O O O O O O O O Si O O Si Si O O Hf Hf O O O Hf Hf O O O O Hf Hf O Hf O Hf Hf O O O O O O O Hf Hf O O O O O O O O O Hf Hf O O O Hf Hf O O Hf O Hf O O O O Hf O Hf Hf O Hf Hf O O O O O Hf O Hf O O O Gd Gd Gd O O O Mg O Mg Gd O O Gd O O Gd O O O", "tags": "0000110011101101010100000011000010000101101100111010111101000110010010101112212211121221222121112122111121111221121212222122211122211222121212211111111111111111111", "positions_angstrom": [[2.664, 7.051, 7.57], [5.564, 3.476, 8.041], [6.219, 0.589, 7.071], [2.446, 10.055, 8.981], [1.855, 5.172, 15.128], [5.418, 1.125, 12.314], [6.163, 3.412, 6.541], [1.375, 8.033, 5.537], [8.78, 8.683, 14.341], [6.492, 6.092, 9.987], [9.484, 8.511, 11.882], [8.824, 4.387, 7.359], [9.685, 3.398, 12.254], [5.686, 5.142, 11.042], [7.292, 1.156, 8.184], [0.01, 6.031, 11.972], [5.41, 6.345, 6.048], [3.783, 7.247, 9.872], [6.736, 7.254, 5.738], [8.662, 1.277, 10.589], [0.376, 8.959, 7.789], [8.032, 5.595, 8.039], [9.531, 3.603, 8.599], [0.558, 3.048, 8.621], [3.46, 4.846, 8.62], [6.916, 9.828, 6.337], [2.952, 7.877, 12.609], [6.61, 4.594, 12.364], [0.179, 8.973, 6.19], [4.008, 6.889, 5.353], [3.392, 2.081, 8.642], [5.607, 4.732, 5.724], [10.071, 4.795, 12.94], [7.649, 8.38, 6.529], [3.836, 6.4, 8.497], [9.908, 4.815, 6.218], [5.872, 1.86, 6.074], [8.221, 8.569, 12.907], [5.21, 6.528, 7.646], [0.907, 7.892, 10.128], [7.218, 5.748, 13.461], [7.77, 8.082, 8.139], [4.049, 7.62, 11.467], [8.999, 6.799, 10.057], [9.162, 8.438, 5.891], [3.307, 0.58, 8.019], [7.74, 6.73, 9.102], [7.231, 9.809, 12.48], [8.72, 5.171, 13.853], [0.934, 4.253, 6.113], [3.191, 4.358, 14.658], [4.21, 3.451, 8.905], [7.84, 1.992, 9.445], [1.65, 4.606, 16.682], [0.986, 9.328, 9.275], [5.596, 9.986, 12.609], [0.987, 2.714, 5.491], [4.707, 3.859, 10.524], [1.383, 4.032, 7.642], [1.86, 5.415, 5.48], [4.829, 0.07, 7.767], [1.109, 2.949, 10.092], [7.125, 3.191, 10.128], [2.594, 0.757, 6.564], [7.766, 3.491, 6.559], [7.332, 7.158, 12.712], [0.278, 0.039, 5.684], [2.464, 6.873, 5.95], [5.007, 8.961, 11.447], [0.528, 1.597, 7.873], [10.173, 7.332, 11.026], [1.073, 1.298, 6.343], [7.137, 5.2, 17.964], [1.755, 1.065, 18.927], [8.594, 5.366, 19.469], [2.432, 8.607, 23.226], [0.961, 8.61, 21.832], [9.729, 10.424, 20.008], [8.932, 8.618, 21.625], [2.434, 1.605, 23.225], [9.202, 8.488, 19.533], [1.844, 8.842, 18.413], [4.836, 6.807, 20.006], [1.286, 10.358, 23.646], [9.203, 6.72, 16.438], [2.433, 5.103, 23.223], [10.349, 3.356, 22.11], [0.293, 10.384, 10.209], [7.686, 5.108, 23.21], [3.731, 6.855, 23.596], [5.096, 6.857, 22.12], [0.752, 3.218, 18.132], [3.73, 10.356, 23.601], [4.491, 10.325, 19.732], [4.321, 2.046, 15.04], [1.923, 1.568, 13.076], [8.932, 1.607, 21.628], [8.253, 1.751, 14.155], [0.964, 5.105, 21.827], [5.094, 10.357, 22.123], [3.863, 5.114, 19.405], [2.564, 6.451, 18.821], [4.554, 8.578, 17.55], [1.769, 2.08, 16.566], [3.678, 8.611, 21.64], [9.831, 1.718, 17.799], [10.272, 6.841, 19.881], [4.952, 3.298, 19.996], [7.619, 3.085, 16.587], [6.208, 8.608, 21.827], [5.097, 3.356, 22.12], [3.501, 1.669, 19.552], [7.758, 7.234, 19.402], [6.21, 1.605, 21.833], [10.272, 3.194, 19.988], [10.351, 6.857, 22.109], [3.615, 8.338, 19.225], [8.983, 6.86, 23.578], [6.54, 10.355, 23.645], [7.685, 8.608, 23.212], [8.936, 5.109, 21.625], [3.502, 3.153, 16.393], [1.286, 3.357, 23.647], [8.981, 10.36, 23.588], [3.682, 1.604, 21.639], [9.953, 8.92, 17.69], [8.077, 5.155, 16.232], [2.487, 3.538, 19.133], [7.688, 1.606, 23.216], [10.348, 10.36, 22.113], [3.73, 3.352, 23.596], [8.538, 1.269, 15.984], [8.81, 1.727, 19.576], [6.21, 5.108, 21.826], [6.541, 3.36, 23.641], [1.288, 6.854, 23.641], [7.057, 1.291, 18.659], [8.981, 3.359, 23.581], [0.982, 10.412, 17.412], [3.682, 5.103, 21.64], [6.32, 3.25, 18.266], [0.964, 1.608, 21.831], [6.542, 6.859, 23.64], [7.693, 3.523, 19.742], [3.796, 2.537, 13.093], [0.805, 6.847, 17.536], [0.344, 1.544, 11.465], [6.593, 5.685, 14.941], [2.19, 9.918, 15.837], [10.293, 0.385, 15.696], [1.466, 0.976, 14.856], [7.492, 10.159, 16.472], [8.754, 8.626, 16.15], [5.63, 10.401, 17.526], [4.757, 6.171, 11.901], [0.688, 4.679, 14.119], [3.278, 8.435, 14.695], [4.64, 4.43, 17.607], [9.874, 4.788, 17.964], [7.521, 2.287, 12.287], [4.97, 9.572, 14.032], [1.933, 6.758, 15.433], [4.556, 1.851, 17.771]]}, "structure_after_r2SCAN": {"cell_angstrom": [10.5, 10.5, 29.0], "elements": "O O Si O Si O Si O O O O Si O Si O O Si O O O O O O Si O O O O Si O O O Si Si Si O O Si O O Si O Si O O Si Si O O Si O Si Si O Si Si O O O O O O O O O O O Si O O Si Si O O Hf Hf O O O Hf Hf O O O O Hf Hf O Hf O Hf Hf O O O O O O O Hf Hf O O O O O O O O O Hf Hf O O O Hf Hf O O Hf O Hf O O O O Hf O Hf Hf O Hf Hf O O O O O Hf O Hf O O O Gd Gd Gd O O O Mg O Mg Gd O O Gd O O Gd O O O", "tags": "0000110011101101010100000011000010000101101100111010111101000110010010101112212211121221222121112122111121111221121212222122211122211222121212211111111111111111111", "positions_angstrom": [[2.664, 7.051, 7.57], [5.564, 3.476, 8.041], [6.219, 0.589, 7.071], [2.446, 10.055, 8.981], [1.954, 4.992, 14.828], [5.593, 1.049, 12.194], [6.163, 3.412, 6.541], [1.375, 8.033, 5.537], [9.166, 8.208, 14.044], [6.529, 6.097, 9.967], [9.425, 8.52, 11.573], [8.824, 4.387, 7.359], [9.632, 3.555, 11.949], [5.739, 5.109, 10.985], [7.292, 1.156, 8.184], [0.117, 6.107, 11.911], [5.41, 6.345, 6.048], [3.846, 7.27, 9.854], [6.736, 7.254, 5.738], [8.604, 1.236, 10.567], [0.376, 8.959, 7.789], [8.032, 5.595, 8.039], [9.531, 3.603, 8.599], [0.558, 3.048, 8.621], [3.46, 4.846, 8.62], [6.916, 9.828, 6.337], [3.083, 7.906, 12.584], [6.635, 4.568, 12.315], [0.179, 8.973, 6.19], [4.008, 6.889, 5.353], [3.392, 2.081, 8.642], [5.607, 4.732, 5.724], [10.102, 4.832, 12.748], [7.649, 8.38, 6.529], [3.836, 6.4, 8.497], [9.908, 4.815, 6.218], [5.872, 1.86, 6.074], [8.344, 8.462, 12.756], [5.21, 6.528, 7.646], [0.993, 7.908, 10.058], [7.261, 5.758, 13.343], [7.77, 8.082, 8.139], [4.15, 7.607, 11.439], [9.112, 6.679, 9.953], [9.162, 8.438, 5.891], [3.307, 0.58, 8.019], [7.781, 6.73, 9.092], [7.373, 9.753, 12.607], [8.768, 5.155, 13.721], [0.934, 4.253, 6.113], [3.28, 4.205, 14.295], [4.21, 3.451, 8.905], [7.833, 2.01, 9.43], [1.87, 4.411, 16.371], [0.989, 9.362, 9.255], [5.753, 9.958, 12.594], [0.987, 2.714, 5.491], [4.706, 3.823, 10.519], [1.383, 4.032, 7.642], [1.86, 5.415, 5.48], [4.829, 0.07, 7.767], [1.112, 2.914, 10.09], [7.117, 3.206, 10.127], [2.594, 0.757, 6.564], [7.766, 3.491, 6.559], [7.335, 7.133, 12.539], [0.278, 0.039, 5.684], [2.464, 6.873, 5.95], [5.164, 8.914, 11.468], [0.528, 1.597, 7.873], [10.245, 7.324, 10.893], [1.073, 1.298, 6.343], [7.317, 4.896, 17.639], [1.974, 0.922, 18.558], [8.81, 5.05, 19.07], [2.644, 8.359, 22.762], [1.173, 8.362, 21.368], [9.912, 10.16, 19.558], [9.144, 8.37, 21.161], [2.646, 1.357, 22.761], [9.319, 8.208, 19.122], [2.171, 8.645, 18.077], [5.1, 6.598, 19.552], [1.498, 10.11, 23.182], [9.23, 6.643, 16.391], [2.645, 4.855, 22.759], [10.562, 3.108, 21.646], [0.308, 10.414, 10.203], [7.898, 4.861, 22.746], [3.943, 6.608, 23.131], [5.308, 6.61, 21.656], [1.001, 2.982, 17.756], [3.942, 10.108, 23.137], [4.649, 10.082, 19.353], [4.676, 1.981, 14.722], [2.103, 1.503, 12.878], [9.145, 1.36, 21.164], [9.154, 1.554, 13.642], [1.176, 4.858, 21.363], [5.306, 10.109, 21.658], [4.131, 4.907, 18.964], [2.917, 6.268, 18.32], [4.799, 8.472, 16.911], [2.006, 1.911, 16.179], [3.89, 8.363, 21.176], [10.085, 1.501, 17.363], [10.47, 6.6, 19.437], [5.202, 3.045, 19.537], [7.845, 2.904, 16.006], [6.42, 8.361, 21.362], [5.309, 3.108, 21.655], [3.79, 1.412, 19.113], [7.946, 6.879, 19.119], [6.422, 1.358, 21.369], [10.464, 2.955, 19.548], [10.563, 6.61, 21.644], [4.01, 8.168, 18.709], [9.195, 6.613, 23.114], [6.752, 10.107, 23.18], [7.897, 8.361, 22.747], [9.148, 4.862, 21.161], [3.711, 3.021, 16.058], [1.498, 3.11, 23.182], [9.193, 10.112, 23.124], [3.894, 1.356, 21.175], [10.236, 8.744, 17.378], [8.285, 5.016, 15.957], [2.756, 3.341, 18.69], [7.9, 1.358, 22.752], [10.56, 10.112, 21.649], [3.942, 3.105, 23.131], [8.968, 1.131, 15.557], [9.0, 1.446, 19.103], [6.422, 4.861, 21.361], [6.753, 3.113, 23.177], [1.5, 6.607, 23.177], [7.328, 1.049, 18.014], [9.193, 3.111, 23.117], [1.248, 10.183, 17.144], [3.894, 4.856, 21.175], [6.56, 2.951, 17.832], [1.176, 1.361, 21.366], [6.754, 6.611, 23.175], [7.908, 3.202, 19.307], [3.931, 2.507, 12.738], [0.977, 6.626, 17.292], [0.285, 1.526, 11.563], [6.663, 5.7, 14.822], [2.61, 9.797, 15.64], [10.617, 0.021, 15.394], [1.77, 0.714, 14.583], [7.793, 10.091, 15.781], [9.071, 8.55, 15.817], [5.63, 10.385, 16.151], [4.807, 6.136, 11.851], [0.709, 4.546, 13.895], [3.577, 8.09, 14.739], [4.892, 4.233, 17.175], [10.03, 4.474, 17.485], [7.644, 2.309, 12.296], [5.171, 9.626, 14.09], [1.942, 6.579, 15.12], [4.763, 1.66, 17.332]]}, "run_times": ["melt and quench of 2 cells with the learned potential PET-MAD, 64 runs (163 atoms): 2,871 to 4,697 s each on 4 vCPUs (AMD EPYC).", "r²SCAN relaxation in VASP, 126 runs (163 atoms): 988 to 4,144 s each on 16 vCPUs (AMD EPYC, Intel Xeon).", "HSE06 single point in VASP, 4 runs (163 atoms): 1,244 to 1,640 s each on 16 vCPUs (AMD EPYC, Intel Xeon)."]}